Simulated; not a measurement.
{"formula": "La2O2Se", "space_group": "I4/mmm", "property": "spin–orbit splittings at the band edges", "method": {"name": "r²SCAN with spin–orbit coupling", "program": "dft", "known_error": "In our tests on 11 semiconductors with no atom heavier than tellurium, r²SCAN's split-off energies were typically 5% under the measured ones (in Carrier and Wei, arXiv:cond-mat/0403409), while its gaps are usually too narrow, and its spin splittings have had only one test against measurement (Sakano et al., arXiv:1205.3005)."}, "notes": ["The bands, and so the gap, were made self-consistent with spin–orbit coupling, with no atom moved.", "The crystal has an inversion, which with time reversal keeps every level twofold, so no band's spins are split.", "Coordinates of k are in the reciprocal axes of the conventional cell.", "The remaining notes are on the crystal's structure and ground state.", "The gap in r²SCAN is typically 20 to 30% too narrow, by our tests."], "caution": "Some of these results are doubtful; see the notes after them.", "values": {"r²SCAN_gap_without_the_coupling_eV": 2.95, "r²SCAN_gap_with_the_coupling_eV": 2.82, "valence_top_at": "Γ", "conduction_bottom_at": "zone-boundary point k = (0, 0, 1)", "valence_spin_splitting_meV": 0, "valence_spin_splitting_coefficient_α_eV_Å": 0, "conduction_spin_splitting_meV": 0, "conduction_spin_splitting_coefficient_α_eV_Å": 0}, "structure": {"cell": {"a": 4.024, "c": 12.777}, "sites": [["La", "4e", 0, 0, 0.3473], ["O", "4d", 0, 0.5, 0.25], ["Se", "2a", 0, 0, 0]], "relaxed_in": "r²SCAN", "starting_structure": "a calculated one from the Alexandria database"}, "ground_state": {"method": "r²SCAN", "program": "dft", "energy_above_hull_meV_per_atom": 0, "magnetic_order": "none"}, "notes_on_the_results": {"notes": ["Without the coupling, the valence edge at Γ has three levels within 531 meV. With it, the second pair of levels there lies 207 meV lower than the first, and the third 729 meV lower. The closest fit to one threefold level has a split-off energy of 382 meV. That doesn't count as a value, since levels so far apart may be unrelated, and fit by chance.", "Without the coupling, the conduction edge isn't a threefold level that lies clear of the other bands, so it gets no split-off energy."]}, "run_times": {"this_property": ["r²SCAN+SOC single point with band energies (5 atoms, 100 k-points, with a search for the band edges over many further k-points): 7 s on 16 vCPUs (AMD EPYC)."]}}